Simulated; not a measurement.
{"material": "amorphous SiO₂/largely crystalline HfO₂ with an oxide layer of 50% La and 50% Sm", "family": "dipole layers between amorphous silica and largely crystalline hafnia", "design": {"dopant": "La", "codopant": "Sm", "share": 50}, "added_cations_1e14_per_cm2": {"La": 3.63, "Sm": 3.63}, "method": "Learned potentials made this structure. NEP89 quenched the two films, and PET-MAD relaxed them, and then, with every mass set to 25 u, melted the middle of the stack at 5000 K, held it at 3200 K for 4.5 ps, cooled it to 1400 K in 9 ps and then to 100 K, and relaxed it. r²SCAN in our DFT code at 500 eV (PAW, Γ point, dipole correction) then relaxed it for up to 12 steps, towards 0.12 eV/Å. Atoms tagged 0 stayed where the potentials put them, and those tagged 2 moved as one body. The undoped stacks' and crystalline oxides' values were calculated beforehand in our DFT code, with the same PAW files. A threshold shift is the vacuum step of a blank, which is the same stack with a layer of HfO₂, less this stack's. The learned potential is poor for open 4f shells, so it melted Y in place of Sm, and only the DFT relaxation tells the two apart. There Sm is trivalent, with its 4f electrons held in the core, so their levels are left out of the gap.", "check_against_measurements": "This method missed its check: for six elements, differences between mean shifts were 0.32 V off, where 0.25 was allowed and predicting no change gives 0.44. That supports a large change's direction, and not its size. The other quantities are unchecked. No measured shift was compared for Sm.", "limits": "There is no silicon channel, gate metal or fixed charge, and the layer was put at the interface by hand. The potentials have no explicit long-range electrostatics. PET-MAD's energies favour large dipoles more than r²SCAN's do, so it probably exaggerates differences between layers. The slab's free faces can set its gap. The melt's height is fixed by an assumed volume for each oxide, which the added thickness mostly repeats.", "note": "This is one small glass. Its step scatters from glass to glass by 0.6 to 1.2 V, depending on the layer, so only the mean of many is a prediction. A state's shares are as our DFT code divides it among the atoms, and another division would give other shares.", "caution": "Some of these results are doubtful; see the notes after them.", "zero_of_the_shifts": "The blank only adds HfO₂ to HfO₂, which should shift nothing, yet its vacuum step lies 0.26 ± 0.05 V from that of the stack with no layer, for an unknown cause. So the zero of these shifts is unsure by about that much, and those from the blank were mostly more negative than the measured ones.", "threshold_shift_of_all_cells_V": {"mean": -0.546, "standard_error": 0.072, "cells": 128, "mean_from_the_stack_with_no_layer": -0.282}, "r2SCAN": {"vacuum_step_hafnia_less_silica_eV": -1.586, "slab_gap_eV": 4.312, "highest_filled_state_shares": {"O": 0.95, "Si": 0.02, "Hf": 0.01, "La": 0.01, "Sm": 0.01}, "lowest_empty_state_shares": {"O": 0.47, "Si": 0.0, "Hf": 0.45, "La": 0.05, "Sm": 0.02}, "threshold_shift_V": 0.042, "largest_force_left_eV_per_angstrom": 0.117, "dopants": {"La": {"effective_coordination_number": 5.31, "oxygen_bond_angstrom": 2.399, "share_of_its_oxygens_on_Si": 0.36, "share_of_its_oxygens_on_Hf": 0.68}, "Sm": {"effective_coordination_number": 5.88, "oxygen_bond_angstrom": 2.351, "share_of_its_oxygens_on_Si": 0.53, "share_of_its_oxygens_on_Hf": 0.63}}, "Si_O_Si_bridges": 41, "oxygens_on_one_Si": 14, "O_O_bonds": 0}, "structure_from_the_learned_potentials": {"cell_angstrom": [10.5, 10.5, 29.0], "elements": "O Si Si Si O O O Si O O O O O O O Si O O Si Si O O Si O O Si O O Si O Si O Si O Si O O O Si O O O O O Si Si O O O Si O O O O Si O O Si O O O O O Si O Si O Si Si Si O O O O O Hf O Hf O O Hf Hf Hf Hf Hf O O O Hf O O O O Hf O Hf O O O O O O O O O O O O O Hf O Hf Hf O Hf Hf O O O O Hf Hf O O O Hf O O Hf O Hf Hf Hf O O O Hf O O O O Hf O O O O O La Sm O Sm O O O O O O Sm O La La La O Sm", "tags": "11101010011010101100010010001110100001111110111101101010100001010011101011112111111121212122222122121222122212212221111121112221112222112212212111111111111111111111", "positions_angstrom": [[2.112, 3.23, 15.74], [6.19, 10.168, 9.842], [1.711, 9.786, 10.707], [6.634, 8.382, 7.262], [4.4, 9.928, 16.113], [3.826, 2.789, 8.576], [1.294, 8.413, 9.938], [9.465, 2.589, 8.029], [0.504, 2.255, 7.565], [0.933, 3.864, 11.707], [0.174, 6.144, 10.62], [0.215, 10.23, 7.523], [4.652, 7.791, 13.022], [9.564, 5.928, 5.842], [4.955, 0.714, 9.661], [0.152, 10.073, 5.887], [2.484, 2.291, 13.322], [7.852, 3.344, 10.363], [8.408, 1.641, 5.592], [4.251, 2.934, 7.037], [5.741, 6.997, 7.263], [4.814, 10.404, 13.417], [5.97, 5.375, 7.184], [7.142, 5.053, 6.121], [6.663, 5.444, 11.192], [5.689, 0.572, 5.855], [8.088, 7.968, 6.718], [10.138, 7.206, 8.152], [1.631, 2.158, 14.672], [3.282, 4.715, 12.542], [6.54, 4.248, 10.143], [8.391, 1.663, 7.227], [4.296, 2.201, 9.974], [6.766, 9.087, 8.704], [2.854, 0.858, 5.9], [1.548, 0.157, 5.228], [4.211, 0.313, 5.185], [1.521, 0.545, 9.692], [10.429, 7.516, 9.738], [6.72, 5.073, 13.896], [5.404, 3.204, 10.558], [7.482, 0.587, 10.298], [3.062, 2.395, 10.963], [4.683, 4.481, 6.737], [0.104, 5.246, 11.979], [4.532, 9.232, 12.291], [4.631, 10.049, 19.577], [9.6, 1.944, 9.507], [3.076, 2.492, 5.975], [9.223, 1.792, 13.712], [6.798, 2.78, 18.011], [6.43, 4.784, 8.62], [9.026, 5.012, 12.398], [9.149, 4.119, 7.633], [7.513, 5.619, 12.57], [2.651, 0.53, 7.51], [5.828, 9.318, 11.203], [9.586, 7.378, 6.619], [9.504, 0.503, 5.194], [8.792, 3.213, 5.194], [6.974, 1.133, 5.004], [5.59, 1.605, 15.509], [6.045, 9.573, 6.349], [5.38, 0.076, 14.958], [5.433, 1.809, 6.891], [8.686, 4.574, 6.139], [9.011, 1.588, 12.08], [8.442, 1.886, 10.612], [2.476, 3.397, 12.123], [1.196, 0.878, 8.144], [0.091, 2.489, 14.184], [10.424, 8.464, 5.722], [8.25, 2.744, 20.273], [8.482, 0.932, 16.722], [1.765, 4.954, 19.262], [8.271, 6.686, 17.566], [10.059, 1.248, 22.181], [3.155, 3.699, 19.836], [4.803, 7.65, 20.368], [2.928, 2.425, 18.281], [8.498, 1.455, 18.601], [1.205, 1.36, 18.741], [9.949, 8.612, 19.588], [6.389, 8.937, 19.835], [6.559, 5.026, 23.569], [6.581, 5.631, 16.637], [4.811, 8.978, 23.934], [4.905, 2.604, 20.307], [4.811, 7.61, 22.464], [3.301, 7.586, 18.099], [3.055, 3.776, 21.984], [6.559, 6.494, 22.175], [10.063, 3.776, 21.987], [10.059, 5.025, 23.572], [3.057, 1.247, 22.178], [8.68, 9.645, 15.954], [4.806, 3.729, 23.934], [1.312, 8.975, 23.935], [6.382, 7.753, 18.137], [10.058, 6.495, 22.179], [0.705, 10.147, 11.92], [1.311, 3.728, 23.946], [1.308, 0.918, 23.996], [8.309, 0.922, 23.995], [10.019, 6.722, 18.7], [8.306, 6.173, 23.993], [6.566, 3.774, 21.986], [4.81, 0.92, 23.988], [4.748, 4.836, 18.942], [4.81, 2.36, 22.463], [6.567, 9.024, 21.98], [0.823, 9.744, 13.854], [1.309, 7.61, 22.461], [1.308, 6.172, 23.993], [8.31, 7.612, 22.461], [10.241, 6.942, 14.914], [1.462, 2.41, 20.387], [1.549, 6.616, 15.761], [10.287, 2.702, 18.171], [1.273, 8.018, 20.329], [10.059, 10.272, 23.567], [3.115, 8.722, 19.754], [8.284, 7.586, 15.612], [7.775, 5.3, 19.139], [3.061, 6.496, 22.179], [6.562, 10.275, 23.565], [10.061, 9.024, 21.98], [7.07, 0.175, 19.129], [6.539, 3.838, 19.73], [8.224, 8.004, 20.371], [1.308, 2.363, 22.47], [8.311, 2.364, 22.468], [3.058, 10.271, 23.565], [8.314, 3.73, 23.945], [0.15, 8.892, 15.783], [3.208, 9.553, 11.377], [3.058, 5.024, 23.57], [6.563, 1.246, 22.176], [9.514, 5.511, 16.295], [4.811, 6.172, 23.996], [8.313, 8.978, 23.937], [4.949, 6.437, 17.684], [3.058, 9.023, 21.978], [10.065, 0.206, 19.286], [7.525, 7.212, 12.856], [9.993, 8.245, 13.402], [6.759, 9.627, 14.986], [1.132, 4.721, 17.001], [2.978, 6.426, 13.837], [2.33, 8.561, 14.121], [6.821, 3.532, 15.623], [2.163, 10.062, 18.382], [4.306, 6.676, 15.75], [8.828, 8.769, 17.824], [1.648, 0.615, 15.197], [9.333, 0.201, 14.155], [8.006, 2.592, 14.268], [6.265, 7.197, 14.704], [9.17, 8.307, 10.315], [9.988, 4.663, 19.882], [8.398, 9.226, 12.094], [4.909, 1.107, 17.934], [0.739, 5.916, 13.342], [2.494, 8.765, 16.362]]}, "structure_after_r2SCAN": {"cell_angstrom": [10.5, 10.5, 29.0], "elements": "O Si Si Si O O O Si O O O O O O O Si O O Si Si O O Si O O Si O O Si O Si O Si O Si O O O Si O O O O O Si Si O O O Si O O O O Si O O Si O O O O O Si O Si O Si Si Si O O O O O Hf O Hf O O Hf Hf Hf Hf Hf O O O Hf O O O O Hf O Hf O O O O O O O O O O O O O Hf O Hf Hf O Hf Hf O O O O Hf Hf O O O Hf O O Hf O Hf Hf Hf O O O Hf O O O O Hf O O O O O La Sm O Sm O O O O O O Sm O La La La O Sm", "tags": "11101010011010101100010010001110100001111110111101101010100001010011101011112111111121212122222122121222122212212221111121112221112222112212212111111111111111111111", "positions_angstrom": [[2.119, 3.296, 15.525], [6.17, 10.162, 9.839], [1.637, 9.748, 10.704], [6.634, 8.382, 7.262], [4.313, 9.83, 16.106], [3.826, 2.789, 8.576], [1.255, 8.356, 9.954], [9.465, 2.589, 8.029], [0.504, 2.255, 7.565], [0.749, 3.788, 11.641], [0.071, 6.102, 10.606], [0.215, 10.23, 7.523], [4.526, 7.757, 12.966], [9.564, 5.928, 5.842], [4.948, 0.713, 9.644], [0.152, 10.073, 5.887], [2.094, 2.037, 13.168], [7.77, 3.316, 10.378], [8.408, 1.641, 5.592], [4.251, 2.934, 7.037], [5.741, 6.997, 7.263], [4.696, 10.366, 13.414], [5.97, 5.375, 7.184], [7.142, 5.053, 6.121], [6.556, 5.454, 11.167], [5.689, 0.572, 5.855], [8.088, 7.968, 6.718], [10.138, 7.206, 8.152], [1.462, 2.139, 14.646], [3.097, 4.478, 12.581], [6.47, 4.233, 10.141], [8.391, 1.663, 7.227], [4.257, 2.18, 9.973], [6.766, 9.087, 8.704], [2.854, 0.858, 5.9], [1.548, 0.157, 5.228], [4.211, 0.313, 5.185], [1.464, 0.505, 9.69], [10.376, 7.49, 9.74], [6.574, 5.078, 13.866], [5.319, 3.213, 10.587], [7.465, 0.572, 10.327], [2.97, 2.305, 10.906], [4.683, 4.481, 6.737], [-0.052, 5.185, 11.943], [4.448, 9.208, 12.261], [4.402, 9.999, 19.601], [9.571, 1.964, 9.512], [3.076, 2.492, 5.975], [9.1, 1.793, 13.713], [6.557, 2.706, 18.049], [6.43, 4.784, 8.62], [8.874, 4.964, 12.363], [9.149, 4.119, 7.633], [7.385, 5.621, 12.553], [2.651, 0.53, 7.51], [5.767, 9.32, 11.198], [9.586, 7.378, 6.619], [9.504, 0.503, 5.194], [8.792, 3.213, 5.194], [6.974, 1.133, 5.004], [5.381, 1.557, 15.526], [6.045, 9.573, 6.349], [5.254, 0.035, 14.956], [5.433, 1.809, 6.891], [8.686, 4.574, 6.139], [9.048, 1.6, 12.07], [8.421, 1.885, 10.62], [2.264, 3.228, 12.053], [1.196, 0.878, 8.144], [-0.127, 2.565, 14.372], [10.424, 8.464, 5.722], [8.008, 2.68, 20.292], [8.3, 0.926, 16.715], [1.525, 4.869, 19.161], [8.066, 6.666, 17.577], [9.809, 1.21, 22.196], [2.908, 3.652, 19.82], [4.581, 7.606, 20.402], [2.651, 2.388, 18.252], [8.245, 1.394, 18.614], [0.957, 1.298, 18.773], [9.713, 8.571, 19.618], [6.149, 8.891, 19.854], [6.309, 4.989, 23.584], [6.374, 5.635, 16.647], [4.56, 8.941, 23.949], [4.645, 2.554, 20.314], [4.56, 7.573, 22.478], [3.11, 7.498, 18.198], [2.805, 3.739, 21.998], [6.309, 6.457, 22.19], [9.812, 3.738, 22.001], [9.808, 4.988, 23.587], [2.807, 1.21, 22.193], [8.562, 9.64, 15.951], [4.556, 3.692, 23.949], [1.062, 8.938, 23.95], [6.176, 7.718, 18.159], [9.808, 6.458, 22.194], [0.606, 10.071, 11.906], [1.061, 3.691, 23.961], [1.058, 0.881, 24.011], [8.059, 0.884, 24.01], [9.761, 6.676, 18.749], [8.055, 6.136, 24.008], [6.316, 3.737, 22.001], [4.56, 0.882, 24.003], [4.519, 4.771, 18.963], [4.56, 2.323, 22.477], [6.316, 8.986, 21.995], [0.735, 9.731, 13.855], [1.058, 7.573, 22.475], [1.058, 6.134, 24.008], [8.06, 7.575, 22.476], [10.053, 6.896, 14.904], [1.222, 2.363, 20.4], [1.321, 6.507, 15.764], [10.062, 2.643, 18.164], [1.032, 7.971, 20.358], [9.809, 10.235, 23.581], [2.878, 8.678, 19.793], [8.148, 7.584, 15.637], [7.528, 5.232, 19.134], [2.811, 6.458, 22.194], [6.311, 10.238, 23.58], [9.811, 8.987, 21.994], [6.828, 0.108, 19.092], [6.3, 3.782, 19.754], [7.982, 7.976, 20.388], [1.058, 2.326, 22.485], [8.061, 2.327, 22.482], [2.808, 10.234, 23.58], [8.064, 3.692, 23.959], [0.006, 8.861, 15.775], [3.142, 9.553, 11.35], [2.808, 4.987, 23.585], [6.313, 1.209, 22.19], [9.279, 5.443, 16.294], [4.561, 6.135, 24.011], [8.062, 8.941, 23.951], [4.749, 6.383, 17.724], [2.808, 8.986, 21.993], [9.816, 0.171, 19.332], [7.46, 7.206, 12.858], [9.895, 8.243, 13.427], [6.669, 9.655, 14.962], [0.879, 4.521, 16.902], [2.827, 6.282, 13.828], [2.195, 8.512, 14.092], [6.658, 3.478, 15.614], [1.937, 10.015, 18.443], [4.066, 6.678, 15.825], [8.654, 8.752, 17.829], [1.468, 0.631, 15.26], [9.244, 0.207, 14.159], [7.769, 2.499, 14.12], [6.086, 7.225, 14.73], [9.12, 8.292, 10.303], [9.764, 4.597, 19.865], [8.349, 9.222, 12.082], [4.668, 1.053, 17.942], [0.553, 5.851, 13.318], [2.34, 8.649, 16.39]]}, "notes_on_the_results": {"known_limit": "Where our DFT code holds a lanthanide's 4f shell in the core, it uses pslibrary's PAW files with an added f projector. That projector was set by agreement with VASP, so a repeat in VASP isn't wholly independent. "}, "run_times": ["melt and quench of 2 cells with the learned potential PET-MAD, 64 runs (164 atoms): 2,513 to 6,662 s each on 4 vCPUs (AMD EPYC, Intel Xeon).", "r²SCAN relaxation in our DFT code, 128 runs (164 atoms): 166 to 1,082 s each on 16 vCPUs (AMD EPYC, Intel Xeon).", "HSE06 single point in our DFT code, 4 runs (164 atoms): 564 to 1,004 s each on 16 vCPUs (AMD EPYC, Intel Xeon)."]}